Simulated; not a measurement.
{"formula": "BaReH9", "space_group": "Cmcm", "property": "infrared spectrum", "method": {"name": "r²SCAN, from the harmonic vibrations at Γ and the Born charges", "program": "dft", "known_error": "In our tests of r²SCAN on 200 measured infrared and Raman lines of 41 crystals, half of the frequencies were within 1.6% and nine in ten within 7%, soft ones worst, but no intensity was compared with a measurement."}, "notes": ["By symmetry, the optical modes are 9Ag + 8B1g + 5B2g + 8B3g, seen in Raman spectra alone; 9B1u + 10B2u + 8B3u, seen in infrared spectra alone; and 6Au, seen in neither.", "Only a few kinds of bond are examined in naming a mode's motion, so it may also stretch others.", "The lines are at their harmonic, transverse frequencies. Stability away from Γ wasn't calculated. Intensities are areas, averaged over directions and for a mole of the formula as it's written. A relative one has the largest as 100, and is null where symmetry forbids the line. Brackets give the direction of the field that is absorbed. Only the main shares of the kinetic energy are given.", "The values leave out spin–orbit coupling.", "The remaining notes are on the crystal's structure and ground state.", "The gap in r²SCAN is typically 20 to 30% too narrow, by our tests.", "With spin–orbit coupling a gap in r²SCAN is usually too narrow, so it needn't be nearer the real one than the gap without."], "values": {"infrared_active_lines": 27, "strongest_line_cm-1": 1881, "its_intensity_km_per_mol": 1266, "total_intensity_km_per_mol": 4831, "highest_polar_longitudinal_frequency_cm-1": 2137, "lines": [{"frequency_cm-1": 56, "symmetry": "B1u (∥ c)", "relative_intensity": 0, "raman_active": false, "kinetic_energy": "Ba 100%"}, {"frequency_cm-1": 60, "symmetry": "Ag", "relative_intensity": null, "raman_active": true, "kinetic_energy": "Re 96%", "motion": "shifts ReH₉ groups"}, {"frequency_cm-1": 61, "symmetry": "B1g", "relative_intensity": null, "raman_active": true, "kinetic_energy": "Re 95%", "motion": "shifts ReH₉ groups"}, {"frequency_cm-1": 63, "symmetry": "Au", "relative_intensity": null, "raman_active": false, "kinetic_energy": "Ba 99%"}, {"frequency_cm-1": 76, "symmetry": "B2u (∥ b)", "relative_intensity": 7, "raman_active": false, "kinetic_energy": "Ba 59%, Re 40%"}, {"frequency_cm-1": 83, "symmetry": "B3u (∥ a)", "relative_intensity": 7, "raman_active": false, "kinetic_energy": "Ba 58%, Re 40%"}, {"frequency_cm-1": 84, "symmetry": "B1u (∥ c)", "relative_intensity": 9, "raman_active": false, "kinetic_energy": "Ba 57%, Re 39%"}, {"frequency_cm-1": 104, "symmetry": "B3g", "relative_intensity": null, "raman_active": true, "kinetic_energy": "Re 96%", "motion": "shifts ReH₉ groups"}, {"frequency_cm-1": 119, "symmetry": "B2u (∥ b)", "relative_intensity": 0, "raman_active": false, "kinetic_energy": "Ba 98%"}, {"frequency_cm-1": 220, "symmetry": "B3u (∥ a)", "relative_intensity": 2, "raman_active": false, "kinetic_energy": "H 99%", "motion": "turns ReH₉ groups"}, {"frequency_cm-1": 226, "symmetry": "B1g", "relative_intensity": null, "raman_active": true, "kinetic_energy": "H 99%", "motion": "turns ReH₉ groups"}, {"frequency_cm-1": 231, "symmetry": "B1u (∥ c)", "relative_intensity": 0, "raman_active": false, "kinetic_energy": "H 98%", "motion": "turns ReH₉ groups"}, {"frequency_cm-1": 237, "symmetry": "B3g", "relative_intensity": null, "raman_active": true, "kinetic_energy": "H 100%", "motion": "turns ReH₉ groups"}, {"frequency_cm-1": 297, "symmetry": "Au", "relative_intensity": null, "raman_active": false, "kinetic_energy": "H 100%", "motion": "turns ReH₉ groups"}, {"frequency_cm-1": 313, "symmetry": "B2g", "relative_intensity": null, "raman_active": true, "kinetic_energy": "H 100%", "motion": "turns ReH₉ groups"}, {"frequency_cm-1": 333, "symmetry": "Ag", "relative_intensity": null, "raman_active": true, "kinetic_energy": "H 100%", "motion": "bends ReH₉ groups"}, {"frequency_cm-1": 337, "symmetry": "B2u (∥ b)", "relative_intensity": 0, "raman_active": false, "kinetic_energy": "H 98%", "motion": "bends ReH₉ groups"}, {"frequency_cm-1": 482, "symmetry": "B1u (∥ c)", "relative_intensity": 0, "raman_active": false, "kinetic_energy": "H 100%", "motion": "bends ReH₉ groups"}, {"frequency_cm-1": 496, "symmetry": "B3g", "relative_intensity": null, "raman_active": true, "kinetic_energy": "H 100%", "motion": "bends ReH₉ groups"}, {"frequency_cm-1": 722, "symmetry": "B2u (∥ b)", "relative_intensity": 29, "raman_active": false, "kinetic_energy": "H 98%", "motion": "bends ReH₉ groups"}, {"frequency_cm-1": 732, "symmetry": "Ag", "relative_intensity": null, "raman_active": true, "kinetic_energy": "H 98%", "motion": "bends ReH₉ groups"}, {"frequency_cm-1": 735, "symmetry": "B3u (∥ a)", "relative_intensity": 26, "raman_active": false, "kinetic_energy": "H 98%", "motion": "bends ReH₉ groups"}, {"frequency_cm-1": 751, "symmetry": "B1g", "relative_intensity": null, "raman_active": true, "kinetic_energy": "H 98%", "motion": "bends ReH₉ groups"}, {"frequency_cm-1": 774, "symmetry": "B3u (∥ a)", "relative_intensity": 2, "raman_active": false, "kinetic_energy": "H 100%", "motion": "bends ReH₉ groups"}, {"frequency_cm-1": 778, "symmetry": "B1g", "relative_intensity": null, "raman_active": true, "kinetic_energy": "H 100%", "motion": "bends ReH₉ groups"}, {"frequency_cm-1": 783, "symmetry": "B1u (∥ c)", "relative_intensity": 20, "raman_active": false, "kinetic_energy": "H 99%", "motion": "bends ReH₉ groups"}, {"frequency_cm-1": 814, "symmetry": "B3g", "relative_intensity": null, "raman_active": true, "kinetic_energy": "H 98%", "motion": "bends ReH₉ groups"}, {"frequency_cm-1": 857, "symmetry": "Au", "relative_intensity": null, "raman_active": false, "kinetic_energy": "H 100%", "motion": "bends ReH₉ groups"}, {"frequency_cm-1": 860, "symmetry": "B2g", "relative_intensity": null, "raman_active": true, "kinetic_energy": "H 100%", "motion": "bends ReH₉ groups"}, {"frequency_cm-1": 891, "symmetry": "Au", "relative_intensity": null, "raman_active": false, "kinetic_energy": "H 100%", "motion": "bends ReH₉ groups"}, {"frequency_cm-1": 894, "symmetry": "B2g", "relative_intensity": null, "raman_active": true, "kinetic_energy": "H 100%", "motion": "bends ReH₉ groups"}, {"frequency_cm-1": 937, "symmetry": "B3u (∥ a)", "relative_intensity": 0, "raman_active": false, "kinetic_energy": "H 100%", "motion": "bends ReH₉ groups"}, {"frequency_cm-1": 937, "symmetry": "B1g", "relative_intensity": null, "raman_active": true, "kinetic_energy": "H 100%", "motion": "bends ReH₉ groups"}, {"frequency_cm-1": 966, "symmetry": "B2u (∥ b)", "relative_intensity": 0, "raman_active": false, "kinetic_energy": "H 100%", "motion": "bends ReH₉ groups"}, {"frequency_cm-1": 971, "symmetry": "Ag", "relative_intensity": null, "raman_active": true, "kinetic_energy": "H 100%", "motion": "bends ReH₉ groups"}, {"frequency_cm-1": 995, "symmetry": "B1u (∥ c)", "relative_intensity": 0, "raman_active": false, "kinetic_energy": "H 100%", "motion": "bends ReH₉ groups"}, {"frequency_cm-1": 998, "symmetry": "B3g", "relative_intensity": null, "raman_active": true, "kinetic_energy": "H 100%", "motion": "bends ReH₉ groups"}, {"frequency_cm-1": 1015, "symmetry": "B2u (∥ b)", "relative_intensity": 0, "raman_active": false, "kinetic_energy": "H 100%", "motion": "bends ReH₉ groups"}, {"frequency_cm-1": 1016, "symmetry": "Ag", "relative_intensity": null, "raman_active": true, "kinetic_energy": "H 100%", "motion": "bends ReH₉ groups"}, {"frequency_cm-1": 1047, "symmetry": "B3u (∥ a)", "relative_intensity": 0, "raman_active": false, "kinetic_energy": "H 100%", "motion": "bends ReH₉ groups"}, {"frequency_cm-1": 1049, "symmetry": "B1g", "relative_intensity": null, "raman_active": true, "kinetic_energy": "H 100%", "motion": "bends ReH₉ groups"}, {"frequency_cm-1": 1081, "symmetry": "B1u (∥ c)", "relative_intensity": 0, "raman_active": false, "kinetic_energy": "H 100%", "motion": "bends ReH₉ groups"}, {"frequency_cm-1": 1083, "symmetry": "B3g", "relative_intensity": null, "raman_active": true, "kinetic_energy": "H 100%", "motion": "bends ReH₉ groups"}, {"frequency_cm-1": 1093, "symmetry": "Au", "relative_intensity": null, "raman_active": false, "kinetic_energy": "H 100%", "motion": "bends ReH₉ groups"}, {"frequency_cm-1": 1094, "symmetry": "B2g", "relative_intensity": null, "raman_active": true, "kinetic_energy": "H 100%", "motion": "bends ReH₉ groups"}, {"frequency_cm-1": 1881, "symmetry": "B3u (∥ a)", "relative_intensity": 100, "raman_active": false, "kinetic_energy": "H 98%", "motion": "stretches Re–H antisymmetrically"}, {"frequency_cm-1": 1905, "symmetry": "B1g", "relative_intensity": null, "raman_active": true, "kinetic_energy": "H 98%", "motion": "stretches Re–H antisymmetrically"}, {"frequency_cm-1": 1906, "symmetry": "B1u (∥ c)", "relative_intensity": 78, "raman_active": false, "kinetic_energy": "H 98%", "motion": "stretches Re–H antisymmetrically"}, {"frequency_cm-1": 1913, "symmetry": "B2u (∥ b)", "relative_intensity": 58, "raman_active": false, "kinetic_energy": "H 98%", "motion": "stretches Re–H antisymmetrically"}, {"frequency_cm-1": 1924, "symmetry": "Ag", "relative_intensity": null, "raman_active": true, "kinetic_energy": "H 98%", "motion": "stretches Re–H antisymmetrically"}, {"frequency_cm-1": 1944, "symmetry": "B3g", "relative_intensity": null, "raman_active": true, "kinetic_energy": "H 99%", "motion": "stretches Re–H antisymmetrically"}, {"frequency_cm-1": 1945, "symmetry": "Au", "relative_intensity": null, "raman_active": false, "kinetic_energy": "H 100%", "motion": "stretches Re–H antisymmetrically"}, {"frequency_cm-1": 1964, "symmetry": "B2g", "relative_intensity": null, "raman_active": true, "kinetic_energy": "H 100%", "motion": "stretches Re–H antisymmetrically"}, {"frequency_cm-1": 1978, "symmetry": "B3u (∥ a)", "relative_intensity": 9, "raman_active": false, "kinetic_energy": "H 100%", "motion": "stretches Re–H antisymmetrically"}, {"frequency_cm-1": 1985, "symmetry": "B1g", "relative_intensity": null, "raman_active": true, "kinetic_energy": "H 100%", "motion": "stretches Re–H antisymmetrically"}, {"frequency_cm-1": 1993, "symmetry": "B2u (∥ b)", "relative_intensity": 0, "raman_active": false, "kinetic_energy": "H 100%", "motion": "stretches Re–H antisymmetrically"}, {"frequency_cm-1": 2005, "symmetry": "Ag", "relative_intensity": null, "raman_active": true, "kinetic_energy": "H 100%", "motion": "stretches Re–H antisymmetrically"}, {"frequency_cm-1": 2013, "symmetry": "B1u (∥ c)", "relative_intensity": 12, "raman_active": false, "kinetic_energy": "H 99%", "motion": "stretches Re–H antisymmetrically"}, {"frequency_cm-1": 2027, "symmetry": "B3g", "relative_intensity": null, "raman_active": true, "kinetic_energy": "H 99%", "motion": "stretches Re–H antisymmetrically"}, {"frequency_cm-1": 2059, "symmetry": "B2u (∥ b)", "relative_intensity": 11, "raman_active": false, "kinetic_energy": "H 100%", "motion": "stretches Re–H"}, {"frequency_cm-1": 2059, "symmetry": "Ag", "relative_intensity": null, "raman_active": true, "kinetic_energy": "H 100%", "motion": "stretches Re–H"}, {"frequency_cm-1": 2132, "symmetry": "B2u (∥ b)", "relative_intensity": 10, "raman_active": false, "kinetic_energy": "H 100%", "motion": "stretches Re–H"}, {"frequency_cm-1": 2136, "symmetry": "Ag", "relative_intensity": null, "raman_active": true, "kinetic_energy": "H 100%", "motion": "stretches Re–H"}]}, "structure": {"cell": {"a": 5.287, "b": 9.145, "c": 9.363}, "sites": [["Ba", "4a", 0, 0, 0], ["Re", "4c", 0, 0.3334, 0.25], ["H", "4c", 0, 0.1527, 0.25], ["H", "8f", 0, 0.4234, 0.0946], ["H", "8g", 0.225, 0.4652, 0.25], ["H", "16h", 0.2281, 0.2656, 0.1411]], "relaxed_in": "r²SCAN", "starting_structure": "a calculated one from the Open Quantum Materials Database"}, "ground_state": {"method": "r²SCAN", "program": "dft", "energy_above_hull_meV_per_atom": 0, "magnetic_order": "none"}, "notes_on_the_results": {"notes": ["The Born charges, as means over directions and each element's atoms, are 2.72 for Ba, −1.58 for Re and −0.13 for H. A line's dipole needn't follow from the mean Born charges, since their principal values run from −0.79 to 0.24 for H."]}, "run_times": {"this_property": ["r²SCAN DFPT Γ-point phonons, permittivity and Born charges with their ground state (22 atoms, 48 k-points, further k-points of its own for the field's response): 34 s on 16 vCPUs (Intel Xeon)."]}}